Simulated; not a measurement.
{"formula": "ScMgRh4Al2", "space_group": "P4/mmm", "property": "orbital make-up of the electronic states", "method": {"name": "r²SCAN, with Löwdin's projections of the states", "program": "our DFT code", "known_error": "In our tests on 61 crystals, our DFT code and VASP agreed within 0.05 eV on a centre and 1 point on a share nine times in ten, but another choice of orbitals often changes a share by 10 to 60% of itself, and typically moves a centre by 0.1 eV, or by 0.3 for an early metal's d and 0.7 for a metal's p."}, "notes": ["Our DFT code projects the states on free atoms' orbitals, made orthogonal by Löwdin's method, and our own script averages over energy, so counts and shares are approximate.", "A shell's centre is the mean energy of the middle 80% of its filled states, over all its element's atoms, and its marks are the means around their 10% and 90% points. Its count includes its share of the bonds, so a formally empty shell has one too.", "Energies are from the Fermi level, and states are counted down to −12 eV, or −17 for Sc 3d and Al 3p. A shell may have gaps between its marks, so its centre is a mean and needn't be a level. Weight in a distant band can pull a mark far out, and the centre too.", "Densities of states are of both spins, and are converged to about 5%, except beside narrow peaks and in dips. Those at the Fermi level are averaged over about 0.1 eV, so beside a steep edge they take in its tail.", "The rest of the states lies in shells that aren't named, such as most elements' outer s, or in no orbital, as between the atoms. Most metals' empty p shells aren't projected on, so their neighbours' counts and shares take in part of that weight.", "The d shell of Sc is wide enough to take in part of the neighbours' states, so its weight in the filled states and at the Fermi level can be too high."], "structure": {"cell": {"a": 4.322, "c": 6.117}, "sites": [["Sc", "1a", 0, 0, 0], ["Mg", "1d", 0.5, 0.5, 0.5], ["Rh", "4i", 0, 0.5, 0.2537], ["Al", "1b", 0, 0, 0.5], ["Al", "1c", 0.5, 0.5, 0]], "relaxed_in": "r²SCAN", "starting_structure": "a calculated one from the Open Quantum Materials Database"}, "values": {"filled_shells": {"Sc 3d": {"electrons_per_atom": 1.8, "centre_eV": -2.81, "lower_mark_eV": -5.3, "upper_mark_eV": -0.7}, "Rh 4d": {"electrons_per_atom": 8.5, "centre_eV": -2.58, "lower_mark_eV": -4.3, "upper_mark_eV": -1.2}, "Al 3p": {"electrons_per_atom": 2.2, "centre_eV": -3.41, "lower_mark_eV": -5.4, "upper_mark_eV": -0.8}}, "states_at_the_fermi_level_per_eV_per_atom": 0.21, "mean_states_per_eV_per_atom_in_ranges_from_the_fermi_level": {"−1.5 to 0 eV": 0.66, "−0.3 to 0 eV": 0.26, "0 to 0.3 eV": 0.15, "0 to 1.5 eV": 0.32}, "shares_at_the_fermi_level_percent": {"Rh 4d": 55, "Al 3p": 19, "Sc 3d": 10, "the rest": 15}, "states_at_the_fermi_level_per_eV_per_atom_of_its_element": {"Sc 3d": 0.17, "Rh 4d": 0.23, "Al 3p": 0.16}}, "ground_state": {"method": "r²SCAN", "program": "our DFT code", "energy_above_hull_meV_per_atom": 0, "magnetic_order": "none"}, "notes_on_the_results": {"notes": ["Within 1.5 eV of the Fermi level the density of states, per eV and atom and averaged over about 0.1 eV, is highest (1.47) at the lower end of that range. Within 1.5 eV of the Fermi level it is lowest (0.13) at +0.25 eV."]}, "run_times": {"this_property": ["Our DFT code, r²SCAN single point with density of states (8 atoms, 384 k-points, 2,475-point k-mesh for the density of states): 31 s on 4 vCPUs (AMD EPYC)."]}}